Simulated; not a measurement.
{"formula": "Ba5Sr3", "space_group": "Cmmm", "property": "orbital make-up of the electronic states", "method": {"name": "r²SCAN, with Löwdin's projections of the states", "program": "our DFT code", "known_error": "In our tests on 61 crystals, our DFT code and VASP agreed within 0.05 eV on a centre and 1 point on a share nine times in ten, but another choice of orbitals often changes a share by 10 to 60% of itself, and typically moves a centre by 0.1 eV, or by 0.3 for an early metal's d and 0.7 for a metal's p."}, "notes": ["Our DFT code projects the states on free atoms' orbitals, made orthogonal by Löwdin's method, and our own script averages over energy, so counts and shares are approximate."], "caution": "The crystal's structure or ground state is in some doubt; see the notes after the results.", "values": {"filled_shells": null, "shares_at_the_fermi_level_percent": null}, "structure": {"cell": {"a": 10.133, "b": 14.148, "c": 7.075}, "sites": [["Ba", "2a", 0, 0, 0], ["Ba", "4e", 0.25, 0.25, 0], ["Ba", "4h", 0.2543, 0, 0.5], ["Sr", "2b", 0.5, 0, 0], ["Sr", "4j", 0, 0.2496, 0.5]], "relaxed_in": "r²SCAN", "starting_structure": "a calculated one from the Alexandria database"}, "ground_state": {"method": "r²SCAN", "program": "our DFT code", "energy_above_hull_meV_per_atom": 0, "magnetic_order": "ferromagnetic", "kind_of_order_is_decided_in_this_method": false}, "notes_on_the_results": {"notes": ["A run for this analysis departs from the ground state's: the energy differs by over 25 meV per atom and a moment differs by 0.36 μB. So one of the two isn't converged, or they are in different states. For that reason its figures, which follow, don't count as the crystal's values. Filled states per atom, of the shells that this analysis covers, with their centre, and in brackets their mean energies around the 10% and the 90% mark: Ba 5p, 6.0 electrons at −14.70 eV (−14.84 to −14.59). Energies are from the Fermi level, and states are counted down to −17 eV. A shell may have gaps between its marks, and a little weight in a distant band can pull either one far out.", "A run for this analysis departs from the ground state's: the energy differs by over 25 meV per atom and a moment differs by 0.36 μB. So one of the two isn't converged, or they are in different states. For that reason its figures, which follow, don't count as the crystal's values. States at the Fermi level, per eV and per atom of each element: Ba 5d 0.688 and Sr 4d 0.490. So the states there are 62% Ba 5d, 27% Sr 4d and 11% in other orbitals. The d shells of Ba and Sr are wide enough to take in part of their neighbours' states, so their shares can be too high. All the states, of both spins, per eV and atom: 0.691 at the Fermi level. Below it they average 1.487 over 0.3 eV and 1.024 over 1.5 eV, and above it 1.454 and 2.052. Averaged over about 0.1 eV, the curve that gives those means has 1.202 at its own Fermi level, so the figures at the Fermi level depend much on how the states are smeared and sampled. Within 1.5 eV of the Fermi level, and averaged over about 0.1 eV, that density is highest (2.48) at +1.10 eV. It is lowest (0.53) at the lower end of that range.", "The remaining notes are on the crystal's structure and ground state.", "The magnetic order is undecided, since a rougher run with opposed spins, which are slight within the atomic spheres, ended near or below parallel spins and wasn't followed up. DFT often gives a metal weak moments that the real one lacks, so this one's may not be real."]}, "run_times": {"this_property": ["Our DFT code, r²SCAN single point with density of states, 4 runs (8 atoms, 640-point k-mesh for the density of states, spin-polarised): from 1.7 min (5×5×5 k-mesh) to 2.5 min (392 k-points) on 16 vCPUs (AMD EPYC), summing to 8.7 min.", "Of these, the runs added for the analysis of the shells (methods run: r²SCAN) used 65 vCPU-minutes.", "Of these, the runs added for the analysis of the Fermi level (methods run: r²SCAN) used 74 vCPU-minutes.", "A calculation may also rest on runs that weren't added for it."]}}